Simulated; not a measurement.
{"formula": "Sc4Pd2CuAl", "space_group": "R-3m", "property": "optical response and colour of a metal", "method": {"name": "r²SCAN", "program": "dft", "known_error": "In our tests on 21 metals, its reflectance near 633 nm missed the measured one by 4 percentage points in the median, but by 19 to 28 in copper, TiN and AuAl₂, and in an earlier test by 38 in VN."}, "notes": ["The spectrum is that of independent particles, without local fields or spin–orbit coupling. The free electrons' damping isn't calculated, but taken as 0.1 eV. The transitions between bands are smeared by 0.1 eV, and their lifetimes, which would smooth peaks and dips, are left out.", "A reflectance is a flat surface's at normal incidence, and the colour is that of its mirror reflection in daylight. They and ε are means over polarisations. The film is free-standing and has that mean ε, and the sunlight is AM1.5G. The sphere is far smaller than the wavelength, and a value for a range is a mean over photon energy.", "The lowest plasmon is taken as the first energy at which ε₁ rises through zero with an ε₂ under 2, or under 5 if that zero is sharp. The strongest peak of energy loss can lie far higher. Over 8 eV ε₁ often grazes zero, so the plasmon can be many eV wide, and another zero could have counted. Its energy hasn't been tested against measurement."], "structure": {"cell": {"a": 4.675, "c": 22.951}, "sites": [["Sc", "6c", 0, 0, 0.12], ["Sc", "6c", 0, 0, 0.3712], ["Pd", "6c", 0, 0, 0.243], ["Cu", "3a", 0, 0, 0], ["Al", "3b", 0, 0, 0.5]], "relaxed_in": "r²SCAN", "starting_structure": "a calculated one from the Alexandria database"}, "values": {"unscreened_plasma_energy_of_free_electrons_eV": 3.86, "least_unscreened_plasma_energy_over_polarisations_eV": 3.7, "polarisation_of_plasmon_and_onset": "none, as they are those of the mean ε", "lowest_plasmon_eV": 12.93, "interband_onset_eV": null, "reflectance_percent": {"450 nm": 34, "550 nm": 37, "633 nm": 45, "650 nm": 46}, "permittivity_at_633_nm": {"ε1": -1.6, "ε2": 8.7}, "interband_ε2": {"0.5 eV": 133, "0.75 eV": 48, "1 eV": 18, "1.25 eV": 10, "1.5 eV": 7.8, "2 eV": 8.4, "3 eV": 8.2, "5 eV": 9.1}, "plasmonic_quality_−ε1/ε2_at_633_nm": 0.19, "colour_CIELAB": {"L*": 68, "a*": 4, "b*": 5, "C*": 7}, "sunlight_absorbed_by_an_opaque_piece_percent": 42, "daylight_through_a_10_nm_film_percent": 46, "width_of_hyperbolic_range_eV": 0.0, "absorption_of_a_small_sphere_in_water_um2_per_um3": {"400 to 700 nm": 24, "700 to 1350 nm": 9.4}, "mean_interband_ε2_from_800_to_2500_nm": 34}, "ground_state": {"method": "r²SCAN", "program": "dft", "energy_above_hull_meV_per_atom": 26, "magnetic_order": "none"}, "notes_on_the_results": {"notes": ["The free electrons' plasma energy is 3.86 eV (3.9 across c and 3.7 along c). The mean ε₁ first rises through zero at 2.17 eV, but with an ε₂ of 8.1 that is too damped to count as a plasmon. The lowest zero that is sharp, or has little loss, is the plasmon at 12.93 eV.", "Up to 8 eV, the mean ε₂ of the transitions between bands has a local peak of 11 at 5.4 eV. It is already over 1 at 0.3 eV, the lowest energy that is looked at, so no onset is given. A clear window, in which it stays under 1 just above the plasmon, is looked for only where the plasmon lies under 5 eV.", "The absorption of a small sphere of it in water has no strong, clear peak between 0.5 and 5 eV, but rises to 48 μm² per μm³ by 5 eV. The sphere's plasmon needs ε₁ near −3.5 and a small ε₂.", "From 4.70 eV to 4.87 eV, ε₁ is negative for one polarisation and positive for another, and that is the widest of several such stretches. But to count as hyperbolic it has to be larger in size than ε₂ in both, and no such range is 0.05 eV wide. Within that stretch it comes nearest at 4.80 eV, where ε is 0.69 + 10i across c and −0.52 + 8.9i along c."]}, "run_times": {"this_property": ["r²SCAN single point with independent-particle optics (8 atoms, 500 k-points, 125 bands, k·p interpolation between the k-points): 73 s on 4 vCPUs (AMD EPYC)."]}}